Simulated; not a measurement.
{"formula": "BaAg2VSeS3", "space_group": "P1", "property": "lattice thermal conductivity", "of": {"temperature_K": 600}, "method": {"name": "the phonons' Boltzmann equation with three-phonon, four-phonon and isotope scattering but none by electrons or spins, and wave-like tunnelling between branches, on forces from r²SCAN", "program": "The DFT code, phono3py 4.13 and FourPhonon 1.3, with our own scripts for the force constants", "known_error": "In our tests near 300 K, some in PBEsol, crystals that were too anharmonic for this method or had imaginary modes came out at 0.3 to 4 times the measured value."}, "notes": ["Se and S are ordered here on sites with like surroundings, over which a real sample may mix them at random. The conductivity is the ordered model's. Scattering by disorder is left out, so the disordered alloy's may be several times lower, above all where it mixes unlike masses.", "An element's sites are numbered in the order in which the structure lists them.", "The supercells' electrons are smeared by 0.2 eV, which weakens any anomaly that comes from the Fermi surface.", "Wavevectors q are in the reciprocal axes of the conventional cell.", "The remaining notes are on the crystal's structure and ground state.", "r²SCAN can give a metal moments that are too large, or that the real one lacks, and can choose the wrong order."], "caution": "Some of these results are doubtful; see the notes after them.", "structure": {"cell": {"a": 6.303, "b": 6.368, "c": 6.4, "alpha": 116.87, "beta": 111.34, "gamma": 99.94}, "sites": [["Ag", "1a", 0, 0, 0], ["Ag", "1a", 0.3729, 0.386, 0.0416], ["Ba", "1a", 0.687, 0.2033, 0.5313], ["V", "1a", 0.2071, 0.7319, 0.5695], ["Se", "1a", 0.8538, 0.3651, 0.1653], ["S", "1a", 0.1704, 0.0598, 0.5462], ["S", "1a", 0.2264, 0.7235, 0.9189], ["S", "1a", 0.5385, 0.681, 0.5382]], "relaxed_in": "r²SCAN", "starting_structure": "a calculated one from the Open Quantum Materials Database"}, "values": {"conductivity_W_per_m_K": null}, "ground_state": {"method": "r²SCAN", "program": "dft", "energy_above_hull_meV_per_atom": 60, "magnetic_order": "ferromagnetic", "kind_of_order_is_decided_in_this_method": false}, "notes_on_the_results": {"notes": ["The conductivity isn't settled, since in displacements as large as thermal motion's at 600 K the cubic forces are 32.9% of the harmonic ones, and we trust force constants of the lattice at rest only up to 30%. The fitted force constants give no imaginary phonon.", "Its phonons' widths are on average 26.5% of their frequencies, counting none as over 100%, where we trust this perturbation theory only up to 8%. Without four-phonon scattering, whose calculated rates are unsure once they are so high, the mean width would be 11.8%. The solution itself came to 0.28 W/(m K), as a mean over directions. That and the figures below may be far off, and count as no values. In our tests, crystals that were too anharmonic mostly came out at 0.4 to 0.9 times their measured conductivities, but CuI at 4 times. The force constants were fitted to the forces in 296 randomly displaced supercells, without the long-range forces of Born charges, which need a gap.", "By direction, the solution came to 0.28 W/(m K) along a, 0.28 along b and 0.29 along c, and its principal values are 0.25, 0.27 and 0.34. The lowest lies 20° from the normal to b and c.", "The forces are those of the ferromagnetic state that was calculated, at 0 K. Heat that the spins carry is left out, and so is their scattering of phonons. That scattering would lower the lattice's part, above all where the spins are disordered. In r²SCAN the crystal has no gap, or one of under 0.1 eV. Heat that electrons carry, which is most of a good metal's, is left out, and so is their scattering of phonons. In our test, InAs, InSb and black phosphorus, whose calculated gaps are under 0.1 eV, came within 13% of their measured conductivities. Cu, TiC and θ-TaN came within 15% of the lattice's part in published calculations that have that scattering, but W was 4 times as high. Al was about 2 to 3.5 times as high as published even without it. TiN, HfN, TaC and NbC, which were checked for their high values, were 4 to 9 times as high as published lattice parts.", "The heat capacity is 1.67 MJ/(m³ K). In displacements as large as classical thermal motion's, the cubic forces are 33% of the harmonic ones. The strongest bonds set that figure, which says little of a loosely held atom. Over all the modes, most of which carry little heat, the phonons' widths are on average 26.5% of their frequencies, and would be 11.8% without four-phonon scattering. Four-phonon collisions make 42% of the scattering of those that carry the heat.", "Half of the heat is carried by phonons below 37 cm⁻¹, and nine tenths below 252, in a spectrum that reaches 449 and whose widest gap runs from 271 to 340. Half is carried by free paths of over 0.58 nm, in modes that hold 1.8% of the heat capacity. Half is carried by phonons that are faster than 1.2 km/s, and half by those that live longer than 0.56 ps. These medians follow whichever modes still carry the heat, so more scattering can raise them.", "By frequency, in steps of 50 cm⁻¹ from zero, the shares of the heat are 59, 19, 6, 3, 3, 2, 1 and 3%, with 4% above 400. By branch, counted from the lowest at each wavevector, the first 6 carry 14, 32, 8, 7, 3 and 4%, and the other 18 together 32%.", "These are the 8 modes with the largest shares of the heat on this mesh of 1,331 wavevectors, each with its number of equivalent wavevectors, its frequency, speed and lifetime, and their joint share: branch 2 at q = (1/11, 0, −1/11), ×2, 12 cm⁻¹, 1.8 km/s, 13 ps, 3.2%; branch 2 at q = (1/11, 0, 0), ×2, 10 cm⁻¹, 1.8 km/s, 11 ps, 2.6%; branch 2 at q = (0, 1/11, −1/11), ×2, 10 cm⁻¹, 1.9 km/s, 9.3 ps, 2.3%; branch 1 at q = (0, 1/11, −1/11), ×2, 10 cm⁻¹, 1.7 km/s, 8.9 ps, 1.9%; branch 2 at q = (0, 1/11, 0), ×2, 12 cm⁻¹, 1.9 km/s, 6.7 ps, 1.8%; branch 2 at q = (0, 0, 1/11), ×2, 10 cm⁻¹, 1.6 km/s, 9.2 ps, 1.7%; branch 1 at q = (0, 1/11, 0), ×2, 10 cm⁻¹, 1.8 km/s, 7.2 ps, 1.6%; branch 2 at q = (1/11, 1/11, −1/11), ×2, 13 cm⁻¹, 1.6 km/s, 8.0 ps, 1.4%. The modes nearest Γ also stand for the longer waves that the mesh misses, so their shares, and those of the lowest frequencies, depend on the mesh. The four-phonon rates are sampled at random, so the lifetime and share of a mode that is scattered mostly that way can be far off.", "It would be 34% higher without four-phonon scattering, the same with one isotope of each element, and the same by relaxation times, which treat every collision as resisting the flow. Tunnelling between modes gives 72% of it, or 0.21 W/(m K), which is left out of the shares of the heat above. Our own correction for the longest sound waves, which phono3py's mesh samples poorly, gives 3% of the conductivity. In grains of 100 nm, whose walls scatter every phonon, it is 0.28 W/(m K), or 100% as much. That includes 0.21 W/(m K) of tunnelling, which was calculated again with the walls' scattering added to the modes' widths. Of the heat in those grains, tunnelling aside, half is carried below 40 cm⁻¹ and nine tenths below 254, and the lowest three branches carry 51%. With tunnelling, the conductivity within such a grain is 0.27 W/(m K) along a, 0.28 along b and 0.29 along c. Tunnelling isn't calculated again for the mean values without four-phonon scattering and with one isotope of each element, but is held at 0.21 W/(m K).", "By the fitted force constants, the lowest optical mode at Γ is 32 cm⁻¹, with 72% of its kinetic energy on Ag (60% on Ag1 and 11% on Ag2) and 15% on Ba; and the lowest mode of the waves that double the cell, at q = (1/2, 1/2, 1/2), is 23 cm⁻¹, with 90% of its kinetic energy on Ag (74% on Ag1 and 16% on Ag2). Under 40 cm⁻¹ the fit can be off by tens of cm⁻¹, and can hide a weak instability. A mode can be low because its atoms are heavy, so these shares needn't show which atom is held most loosely.", "At 600 K its phonons are strongly damped. Heat then also shifts their frequencies, which is left out, and can change the value by a third or more.", "A separate calculation of its harmonic spectrum, by frozen waves, found no imaginary mode at its own wavevectors.", "The remaining notes are on the crystal's structure and ground state.", "The magnetic order is undecided, since the lowest states are too close to rank with confidence.", "The ground state's bands, in r²SCAN, touch or overlap only slightly, and that functional can close a real gap."]}, "run_times": {"this_property": ["Drawing of randomly displaced supercells: 2 s on 4 vCPUs (AMD EPYC).", "r²SCAN single point, 300 runs (spin-polarised): from 21 s (24 atoms, 32 k-points) to 3.0 min (40 atoms, 72 k-points) on 16 vCPUs, summing to 3.9 h.", "phono3py and FourPhonon, phonon Boltzmann transport with three-phonon scattering and randomly sampled four-phonon processes, after a fit of force constants to given forces (8 atoms, 1,331 three-phonon q-points): 12 min on 16 vCPUs (AMD EPYC).", "Together these used 66 vCPU-hours."]}}